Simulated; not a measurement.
{"material": "amorphous SiO₂/largely crystalline HfO₂ with an oxide layer of 75% Nb and 25% Li", "family": "dipole layers between amorphous silica and largely crystalline hafnia", "design": {"dopant": "Li", "codopant": "Nb", "share": 75}, "added_cations_1e14_per_cm2": {"Li": 1.81, "Nb": 5.44}, "method": "Learned potentials made this structure. NEP89 quenched the two films, and PET-MAD relaxed them, and then, with every mass set to 25 u, melted the middle of the stack at 5000 K, held it at 3200 K for 4.5 ps, cooled it to 1400 K in 9 ps and then to 100 K, and relaxed it. r²SCAN at 500 eV (PAW, Γ point, dipole correction) then relaxed it for up to 12 steps, towards 0.12 eV/Å. Atoms tagged 0 stayed where the potentials put them, and those tagged 2 moved as one body. The undoped stacks' and crystalline oxides' values were calculated beforehand in the DFT code, with the same PAW files. A threshold shift is the vacuum step of a blank, which is the same stack with a layer of HfO₂, less this stack's.", "check_against_measurements": "This method missed its check: for six elements, differences between mean shifts were 0.32 V off, where 0.25 was allowed and predicting no change gives 0.44. That supports a large change's direction, and not its size. The other quantities are unchecked. No measured shift was compared for Li. No measured shift was compared for Nb.", "limits": "There is no silicon channel, gate metal or fixed charge, and the layer was put at the interface by hand. The potentials have no explicit long-range electrostatics. PET-MAD's energies favour large dipoles more than r²SCAN's do, so it probably exaggerates differences between layers. The slab's free faces can set its gap. The melt's height is fixed by an assumed volume for each oxide, which the added thickness mostly repeats.", "note": "This is one small glass. Its step scatters from glass to glass by 0.6 to 1.2 V, depending on the layer, so only the mean of many is a prediction. A state's shares are as the DFT code divides it among the atoms, and another division would give other shares.", "zero_of_the_shifts": "The blank only adds HfO₂ to HfO₂, which should shift nothing, yet its vacuum step lies 0.26 ± 0.05 V from that of the stack with no layer, for an unknown cause. So the zero of these shifts is unsure by about that much, and those from the blank were mostly more negative than the measured ones.", "threshold_shift_of_all_cells_V": {"mean": -0.38, "standard_error": 0.066, "cells": 128, "mean_from_the_stack_with_no_layer": -0.116}, "r2SCAN": {"vacuum_step_hafnia_less_silica_eV": -1.523, "slab_gap_eV": 3.175, "highest_filled_state_shares": {"O": 0.94, "Si": 0.03, "Hf": 0.01, "Nb": 0.02, "Li": 0.0}, "lowest_empty_state_shares": {"O": 0.31, "Si": 0.0, "Hf": 0.04, "Nb": 0.65, "Li": 0.0}, "threshold_shift_V": -0.267, "largest_force_left_eV_per_angstrom": 0.286, "dopants": {"Li": {"effective_coordination_number": 3.02, "oxygen_bond_angstrom": 1.948, "share_of_its_oxygens_on_Si": 0.33, "share_of_its_oxygens_on_Hf": 0.83}, "Nb": {"effective_coordination_number": 4.92, "oxygen_bond_angstrom": 1.935, "share_of_its_oxygens_on_Si": 0.28, "share_of_its_oxygens_on_Hf": 0.64}}, "Si_O_Si_bridges": 44, "oxygens_on_one_Si": 9, "O_O_bonds": 0}, "structure_from_the_learned_potentials": {"cell_angstrom": [10.5, 10.5, 29.0], "elements": "O O Si O Si O Si O O O O Si O Si O O Si O O O O O O Si O O O O Si O O O Si Si Si O O Si O O Si O Si O O Si Si O O Si O Si Si O Si Si O O O O O O O O O O O Si O O Si Si Hf O O Hf O Hf Hf O O O O O O Hf O Hf O O O O O Hf Hf O Hf Hf O O Hf Hf O O Hf Hf Hf O O Hf O Hf O O O O O O Hf Hf O O O Hf O Hf O O O O O O O O O O O O Hf O O O Hf Hf Nb O O O Nb O O Li O Nb O O Nb O Li O O O O Nb O Nb O O", "tags": "111000110001001010101111110011110111101001001100010100001011100110110101222222112212222211212222122111211211212111222212121211211121111121121121111111111111111111111111", "positions_angstrom": [[5.56, 2.306, 9.183], [5.821, 4.629, 10.553], [2.493, 7.009, 10.694], [10.055, 2.446, 9.049], [4.059, 4.326, 6.099], [10.076, 6.903, 7.891], [2.938, 5.879, 13.207], [9.108, 2.029, 12.313], [9.13, 8.247, 6.012], [6.52, 6.773, 7.854], [8.006, 0.011, 5.944], [4.549, 9.382, 10.9], [5.602, 4.932, 6.033], [1.937, 6.441, 5.791], [1.212, 7.446, 9.824], [5.473, 0.71, 6.682], [5.837, 5.152, 12.118], [7.048, 4.171, 8.086], [6.644, 6.583, 12.132], [9.766, 10.467, 7.797], [9.138, 0.429, 10.3], [5.624, 8.507, 10.027], [4.179, 0.323, 10.197], [4.048, 1.699, 9.342], [3.361, 3.059, 9.924], [4.561, 5.542, 16.302], [3.003, 5.303, 5.253], [2.064, 6.485, 7.417], [10.104, 0.928, 11.556], [8.349, 4.659, 12.632], [1.365, 4.169, 9.15], [6.092, 3.896, 13.167], [3.913, 1.186, 6.526], [7.795, 7.642, 11.634], [6.547, 3.565, 9.533], [4.97, 9.818, 12.446], [5.529, 2.94, 15.558], [9.46, 9.825, 6.307], [7.799, 3.108, 10.45], [7.665, 1.368, 8.139], [1.809, 9.397, 6.049], [7.944, 7.581, 9.988], [6.841, 5.403, 7.031], [6.835, 9.361, 8.058], [7.744, 9.148, 12.246], [0.556, 3.12, 10.079], [6.793, 7.977, 8.913], [0.389, 10.054, 5.524], [3.007, 0.001, 5.816], [4.718, 0.433, 13.652], [3.948, 2.685, 5.807], [2.953, 4.441, 9.099], [1.074, 7.456, 8.252], [0.328, 6.162, 5.486], [9.141, 1.09, 8.814], [9.542, 6.713, 6.364], [10.285, 4.638, 14.438], [3.537, 4.511, 7.58], [2.619, 8.757, 17.066], [6.122, 1.306, 13.583], [3.302, 8.371, 10.984], [3.166, 1.264, 7.971], [1.465, 8.93, 7.612], [3.292, 5.832, 9.874], [4.369, 5.685, 12.524], [2.218, 7.992, 5.287], [10.339, 10.195, 12.51], [8.839, 3.516, 11.657], [8.254, 5.712, 6.251], [0.918, 1.779, 11.004], [6.946, 0.243, 7.188], [6.528, 2.78, 14.297], [9.906, 8.696, 23.309], [2.902, 2.199, 21.74], [8.151, 4.603, 23.736], [8.155, 0.789, 22.221], [9.9, 2.201, 21.738], [4.653, 0.789, 22.224], [9.615, 1.75, 15.79], [8.138, 0.929, 20.06], [2.902, 7.447, 21.724], [1.154, 9.841, 23.741], [4.721, 8.671, 19.002], [8.157, 9.845, 23.742], [9.904, 4.92, 21.921], [6.405, 8.698, 23.313], [6.403, 10.174, 21.932], [1.156, 6.035, 22.204], [9.209, 1.39, 17.784], [0.272, 3.51, 16.845], [4.651, 9.845, 23.747], [1.378, 8.652, 19.64], [9.909, 7.447, 21.721], [2.904, 3.452, 23.322], [6.403, 3.456, 23.317], [8.152, 2.159, 23.693], [2.787, 2.119, 19.539], [9.902, 3.454, 23.32], [9.905, 10.174, 21.926], [6.817, 9.082, 17.17], [4.812, 9.901, 17.346], [1.176, 5.013, 18.296], [4.655, 2.157, 23.697], [5.678, 3.545, 18.242], [6.469, 7.362, 19.584], [1.154, 0.788, 22.22], [9.726, 2.361, 19.566], [1.214, 6.192, 20.102], [1.154, 7.399, 23.68], [9.924, 7.563, 19.551], [1.154, 4.597, 23.738], [9.257, 9.052, 13.791], [1.787, 5.509, 16.228], [2.978, 6.988, 14.407], [6.404, 4.921, 21.916], [8.157, 7.405, 23.675], [6.399, 2.2, 21.737], [2.906, 4.918, 21.924], [3.076, 7.545, 19.679], [8.155, 6.038, 22.202], [6.943, 6.556, 17.8], [4.655, 4.602, 23.738], [4.731, 6.335, 20.144], [2.904, 8.696, 23.312], [1.006, 0.691, 16.542], [8.116, 10.164, 18.291], [1.15, 2.154, 23.694], [6.234, 0.749, 18.138], [8.171, 6.296, 20.135], [4.624, 1.549, 20.17], [6.406, 7.45, 21.723], [3.346, 1.236, 13.372], [1.088, 0.906, 19.819], [4.844, 8.009, 16.148], [2.811, 6.37, 18.132], [3.06, 3.667, 18.312], [4.658, 7.404, 23.675], [7.998, 8.742, 19.684], [6.457, 2.23, 19.545], [2.904, 10.172, 21.928], [10.025, 6.137, 18.172], [3.231, 0.587, 18.177], [4.654, 6.036, 22.203], [1.323, 10.062, 18.158], [6.665, 7.345, 16.054], [0.899, 3.459, 19.59], [0.763, 2.081, 14.479], [9.096, 10.5, 15.161], [1.4, 3.838, 15.262], [1.608, 9.676, 14.382], [4.349, 0.023, 15.261], [7.262, 0.439, 12.098], [9.937, 9.191, 18.117], [4.454, 3.782, 16.856], [8.152, 3.484, 19.456], [2.421, 4.486, 13.78], [2.191, 0.696, 14.902], [8.019, 2.67, 14.92], [8.249, 5.205, 18.541], [7.542, 5.783, 15.226], [9.958, 7.392, 14.749], [2.933, 2.82, 15.898], [7.459, 8.344, 14.767], [9.046, 5.901, 14.052], [1.928, 6.43, 12.08], [3.109, 7.05, 16.279], [10.226, 4.088, 11.062], [9.139, 7.167, 12.446]]}, "structure_after_r2SCAN": {"cell_angstrom": [10.5, 10.5, 29.0], "elements": "O O Si O Si O Si O O O O Si O Si O O Si O O O O O O Si O O O O Si O O O Si Si Si O O Si O O Si O Si O O Si Si O O Si O Si Si O Si Si O O O O O O O O O O O Si O O Si Si Hf O O Hf O Hf Hf O O O O O O Hf O Hf O O O O O Hf Hf O Hf Hf O O Hf Hf O O Hf Hf Hf O O Hf O Hf O O O O O O Hf Hf O O O Hf O Hf O O O O O O O O O O O O Hf O O O Hf Hf Nb O O O Nb O O Li O Nb O O Nb O Li O O O O Nb O Nb O O", "tags": "111000110001001010101111110011110111101001001100010100001011100110110101222222112212222211212222122111211211212111222212121211211121111121121121111111111111111111111111", "positions_angstrom": [[5.529, 2.283, 9.092], [5.936, 4.545, 10.567], [2.532, 6.951, 10.616], [10.055, 2.446, 9.049], [4.059, 4.326, 6.099], [10.076, 6.903, 7.891], [3.068, 5.596, 13.012], [9.071, 1.957, 12.295], [9.13, 8.247, 6.012], [6.52, 6.773, 7.854], [8.006, 0.011, 5.944], [4.529, 9.313, 10.823], [5.602, 4.932, 6.033], [1.937, 6.441, 5.791], [1.207, 7.389, 9.819], [5.473, 0.71, 6.682], [6.121, 4.971, 12.166], [7.048, 4.171, 8.086], [6.669, 6.572, 12.178], [9.766, 10.467, 7.797], [9.18, 0.387, 10.274], [5.568, 8.44, 9.943], [4.189, 0.298, 10.196], [4.041, 1.675, 9.339], [3.377, 3.042, 9.931], [4.618, 5.192, 16.041], [3.003, 5.303, 5.253], [2.064, 6.485, 7.417], [10.126, 0.902, 11.528], [8.015, 4.575, 12.414], [1.379, 4.204, 9.238], [6.019, 3.629, 13.215], [3.913, 1.186, 6.526], [7.847, 7.567, 11.651], [6.547, 3.495, 9.487], [5.016, 9.594, 12.367], [5.52, 2.476, 15.561], [9.46, 9.825, 6.307], [7.777, 2.892, 10.356], [7.665, 1.368, 8.139], [1.809, 9.397, 6.049], [7.933, 7.593, 10.003], [6.841, 5.403, 7.031], [6.835, 9.361, 8.058], [7.916, 9.036, 12.332], [0.515, 3.148, 10.101], [6.793, 7.977, 8.913], [0.389, 10.054, 5.524], [3.007, 0.001, 5.816], [4.699, 0.178, 13.555], [3.948, 2.685, 5.807], [2.978, 4.42, 9.102], [1.074, 7.456, 8.252], [0.328, 6.162, 5.486], [9.141, 1.09, 8.814], [9.542, 6.713, 6.364], [10.227, 4.376, 14.095], [3.537, 4.511, 7.58], [2.604, 8.348, 16.881], [6.095, 1.047, 13.513], [3.252, 8.35, 10.93], [3.166, 1.264, 7.971], [1.465, 8.93, 7.612], [3.388, 5.837, 9.785], [4.563, 5.48, 12.521], [2.218, 7.992, 5.287], [10.421, 10.145, 12.425], [8.721, 3.402, 11.582], [8.254, 5.712, 6.251], [0.91, 1.821, 11.024], [6.946, 0.243, 7.188], [6.496, 2.494, 14.26], [9.895, 8.251, 23.066], [2.891, 1.754, 21.498], [8.14, 4.158, 23.493], [8.143, 0.343, 21.978], [9.889, 1.756, 21.495], [4.642, 0.343, 21.981], [9.612, 1.493, 15.658], [8.115, 0.495, 19.824], [2.891, 7.001, 21.481], [1.143, 9.395, 23.498], [4.725, 8.238, 18.773], [8.146, 9.4, 23.499], [9.893, 4.474, 21.679], [6.393, 8.252, 23.07], [6.391, 9.728, 21.689], [1.144, 5.589, 21.961], [9.217, 1.0, 17.596], [0.215, 3.195, 16.522], [4.639, 9.399, 23.504], [1.376, 8.233, 19.42], [9.898, 7.002, 21.479], [2.893, 3.007, 23.079], [6.392, 3.01, 23.074], [8.14, 1.714, 23.45], [2.779, 1.671, 19.302], [9.891, 3.008, 23.077], [9.894, 9.728, 21.683], [6.828, 8.67, 16.892], [4.832, 9.492, 17.135], [1.145, 4.582, 18.02], [4.644, 1.712, 23.455], [5.538, 3.153, 18.11], [6.454, 6.95, 19.371], [1.143, 0.342, 21.977], [9.679, 1.947, 19.378], [1.208, 5.754, 19.844], [1.142, 6.953, 23.437], [9.907, 7.139, 19.303], [1.143, 4.152, 23.495], [9.572, 8.836, 13.731], [1.808, 5.11, 15.973], [2.953, 6.679, 14.241], [6.393, 4.475, 21.673], [8.145, 6.959, 23.432], [6.388, 1.754, 21.494], [2.894, 4.472, 21.681], [3.062, 7.099, 19.441], [8.143, 5.592, 21.959], [6.916, 6.138, 17.575], [4.644, 4.156, 23.495], [4.718, 5.905, 19.904], [2.892, 8.25, 23.069], [1.044, 0.432, 16.415], [8.131, 9.748, 18.006], [1.138, 1.709, 23.452], [6.244, 0.338, 17.889], [8.164, 5.875, 19.888], [4.611, 1.074, 19.936], [6.395, 7.005, 21.48], [3.294, 0.914, 13.244], [1.09, 0.475, 19.613], [4.861, 7.648, 15.899], [2.828, 5.913, 17.892], [2.98, 3.228, 18.071], [4.646, 6.958, 23.432], [7.983, 8.325, 19.401], [6.421, 1.805, 19.305], [2.892, 9.726, 21.685], [10.004, 5.741, 17.913], [3.228, 0.164, 17.962], [4.643, 5.591, 21.96], [1.314, 9.642, 17.953], [6.684, 6.883, 15.85], [0.838, 3.033, 19.3], [0.725, 1.738, 14.272], [9.131, 10.174, 15.09], [1.354, 3.552, 14.887], [1.412, 9.371, 14.278], [4.281, -0.298, 15.12], [7.392, 0.295, 12.216], [9.947, 8.764, 17.873], [4.371, 3.446, 16.664], [8.112, 3.062, 19.204], [2.446, 4.185, 13.474], [2.136, 0.384, 14.766], [8.0, 2.363, 14.844], [8.233, 4.781, 18.293], [7.558, 5.308, 15.115], [10.229, 7.052, 14.658], [2.886, 2.525, 15.614], [7.801, 7.742, 14.665], [9.056, 5.806, 13.976], [2.038, 6.22, 11.946], [3.147, 6.669, 16.076], [10.098, 4.069, 11.063], [9.228, 6.98, 12.354]]}, "run_times": ["melt and quench of 2 cells with the learned potential PET-MAD, 64 runs (168 atoms): 2,368 to 6,025 s each on 4 vCPUs (AMD EPYC, Intel Xeon).", "r²SCAN relaxation, 128 runs (168 atoms): 86 to 1,017 s each on 16 vCPUs (AMD EPYC, Intel Xeon).", "HSE06 single point, 4 runs (168 atoms): 381 to 480 s each on 16 vCPUs (AMD EPYC)."]}